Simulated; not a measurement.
{"formula": "Mg2Ni3Al9", "space_group": "C2/c", "property": "Bader charges", "method": {"name": "r²SCAN, with Bader's analysis of the density", "program": "our DFT code", "known_error": "In our tests on over 100 crystals, our DFT code's and VASP's mean charges of an element differed by 0.01 e in the median, and by about 0.3 e at most, in perchlorates, where our DFT code's match a calculation with all the electrons."}, "notes": ["Sites are numbered by element in the order of the structure's list, and are given only where an element's atoms differ by 0.05 e or more.", "A Bader charge is not an oxidation state: in a salt it's usually smaller, and in an alloy it also counts how the atoms share the space.", "Our own script averages the atoms' charges, and gives any maximum of the density on a bond between two like atoms of a non-metal or metalloid to those atoms.", "Electrons between the atoms, as in an electride, count as an atom's unless the density has a maximum there."], "values": {"mean_charges_e": {"Mg": 1.6, "Ni": -3.69, "Al": 0.87}, "charges_of_unlike_sites_e": {"Ni1": -3.6, "Ni2": -3.74, "Al1": 0.65, "Al2": 0.94, "Al3": 1.11, "Al4": 0.6, "Al5": 0.96}, "mean_basin_volumes_Å3": {"Mg": 6.0, "Ni": 28.8, "Al": 12.2}}, "structure": {"cell": {"a": 12.729, "b": 7.189, "c": 10.082, "beta": 115.28}, "sites": [["Mg", "8f", 0.176, 0.0771, 0.2479], ["Ni", "4c", 0.25, 0.25, 0], ["Ni", "8f", 0.0878, 0.2464, 0.5069], ["Al", "4e", 0, 0.3469, 0.25], ["Al", "8f", 0.0575, 0.0721, 0.9213], ["Al", "8f", 0.1015, 0.4097, 0.0539], ["Al", "8f", 0.1061, 0.3145, 0.7493], ["Al", "8f", 0.2266, 0.4127, 0.4298]], "relaxed_in": "r²SCAN", "starting_structure": "a calculated one from the Alexandria database"}, "ground_state": {"method": "r²SCAN", "program": "our DFT code", "energy_above_hull_meV_per_atom": 15, "magnetic_order": "none"}, "run_times": {"this_property": ["Our DFT code, r²SCAN single point with Bader charges (28 atoms, 240 k-points): 53 s on 16 vCPUs (AMD EPYC)."]}}